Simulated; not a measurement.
{"conductor": "Ag (fcc)", "boundary": "Σ3 (110)/(114)[1-10] asymmetric tilt boundary", "disorientation_deg": 60.0, "series": ["The resistance of grain boundaries in Ag (fcc): the misorientation of the (111) twin, on other planes through [1-10]", "The resistance of the Σ3 (110)/(114)[1-10] asymmetric tilt boundary in cubic conductors"], "method": "Landauer transmission at zero bias between two semi-infinite perfect crystals, from plane-wave PAW DFT in our DFT code, in r²SCAN, PBEsol and LAK (the meta-GGA of Lebeda, Aschebrock and Kümmel), all on one structure. The junction's potential comes from a slab of 102 atoms, with about 15 Å or more of each crystal, k-points that span 38 Å or more, a Gaussian smearing of 0.1 eV and no search for lower electronic states. Each crystal's potential comes from a bulk run of its own. The plane waves fade out smoothly around 420 eV in r²SCAN, 330 eV in PBEsol and 570 eV in LAK. The conductance per area, G, is averaged over the electrons' energies at 300 K, with the atoms at rest, and is summed over 1,380 inequivalent k-points in r²SCAN, which the program refined. With G₁ and G₂ the perfect crystals' ballistic conductances, the specific resistance is 1/G − (1/G₁ + 1/G₂)/2, a formula that takes the arriving electrons' directions to be randomised. 1 fΩ m² is 10⁻¹⁵ Ω m². In r²SCAN, PBEsol and LAK we left out the program's second self-consistent run, at 300 K and on refined k-points.", "structure_found_by": "The clean boundary is flat, ordered and at 0 K. 902 trials on interatomic potentials, ranked by the learned potential PET-MAD, proposed its forms. r²SCAN relaxed the best in a periodic bicrystal, whose boundaries are about 14 Å apart, and this is the lowest that ended soundly, or the simplest that ties with it. It was then set between two perfect crystals at r²SCAN's lattice, which were held at the offset of that bicrystal's grains, and r²SCAN relaxed the 20 Å between them again, in a slab with about 7 Å or more of each.", "tests": "On 15 ordered grain boundaries in 11 conductors, 25 Å of each crystal in the slab changed the resistance by at most 0.5%. Relaxing a region about 10 Å thicker around each of those boundaries changed its resistance by at most 2%. As a second code, SIESTA with TBtrans repeated 200 of our smaller ordered boundaries in PBEsol, on the same structures and by the same formula. Of those, 95 had a guest, and 183 were drawn at random. It gave no result on 2 more. Our DFT code's whole resistance differed from SIESTA's by a median 1.3%, and by at most 20%.", "lab_check": "This method missed its lab check. As a share of what measured polycrystals show for each boundary crossed, which is itself uncertain by up to twofold, the median resistance of clean coincidence boundaries was about 90% in Al, 20% in Cu and 20% in Ni. Against less certain measurements it was about 50% in Au and 80% in Mo. Aluminium's coherent twin resisted 9 times as much as in its one measurement, in each of two programs. Earlier studies by this method missed too, as real boundaries in bulk metals resisted more than the calculated ones.", "results": {"r²SCAN": {"specific_resistance_fOhm_m2": 0.0935, "conductance_per_fOhm_m2": 0.8206, "perfect_crystal's_ballistic_conductance_per_fOhm_m2": {"lower grain": 0.907, "upper grain": 0.871}, "percent_of_channels_reflected": {"lower grain": 9.53, "upper grain": 5.81}, "percent_that_must_reflect_for_want_of_a_channel_at_the_same_wavevector_of_this_cell": {"lower grain": 6.0, "upper grain": 2.0}, "program's_estimate_of_the_k_sum's_error_in_the_conductance_percent": 0.1}, "PBEsol": {"specific_resistance_fOhm_m2": 0.101, "conductance_per_fOhm_m2": 0.8133, "perfect_crystal's_ballistic_conductance_per_fOhm_m2": {"lower grain": 0.904, "upper grain": 0.868}, "percent_of_channels_reflected": {"lower grain": 10.0, "upper grain": 6.33}, "percent_that_must_reflect_for_want_of_a_channel_at_the_same_wavevector_of_this_cell": {"lower grain": 6.0, "upper grain": 2.0}, "program's_estimate_of_the_k_sum's_error_in_the_conductance_percent": 0.2}, "LAK": {"specific_resistance_fOhm_m2": 0.0908, "conductance_per_fOhm_m2": 0.8222, "perfect_crystal's_ballistic_conductance_per_fOhm_m2": {"lower grain": 0.907, "upper grain": 0.871}, "percent_of_channels_reflected": {"lower grain": 9.38, "upper grain": 5.55}, "percent_that_must_reflect_for_want_of_a_channel_at_the_same_wavevector_of_this_cell": {"lower grain": 6.0, "upper grain": 2.0}, "program's_estimate_of_the_k_sum's_error_in_the_conductance_percent": 0.2}}, "range_across_methods_as_percent_of_their_mean": 10.3, "resistivity_that_one_such_boundary_across_a_line_every_10_nm_would_add_uOhm_cm": {"r²SCAN": 0.935, "PBEsol": 1.01, "LAK": 0.908}, "copper_calculated_likewise": {"boundary": "Σ3 (110)/(114)[1-10] asymmetric tilt boundary", "specific_resistance_fOhm_m2": {"r²SCAN": 0.0971, "PBEsol": 0.0963, "LAK": 0.1}, "this_boundary's_over_that": {"r²SCAN": 0.96, "PBEsol": 1.0, "LAK": 0.91}}, "the_boundary": {"about": "In r²SCAN, for the clean boundary in the periodic bicrystal. A bond joins atoms within 3.5 Å. An atom is disturbed if its neighbours lie, as a root mean square, over a tenth of the shortest bond from their places in either grain.", "lattice_constants_A": [4.105, 4.105, 4.105], "energy_J_m2": 0.278, "excess_volume_A3_per_A2": 0.16, "repeat's_area_A2": 35.7, "the_boundary's_plane_is": "no mirror or glide plane", "disturbed_atoms_per_nm2": 25.2, "net_bonds_missing_per_nm2": 2.8, "shortest_distances_A": {"bicrystal": {"Ag–Ag": 2.79}, "bulk": {"Ag–Ag": 2.9}}}, "its_electrons": {"method": "r²SCAN", "percent_reflected_at_0.15_eV_below_the_Fermi_level_at_it_and_0.15_eV_above": [6.9, 7.7, 8.4], "least_and_most_Bader_charge_e": {"between_the_crystals": {"Ag": [-0.02, 0.01]}, "in_the_lower_crystal": {"Ag": 0.0}}}, "structure": {"repeat_in_the_plane_A": [[2.9027, 0.0, 0.0], [0.0, 12.3151, 0.0]], "lower_crystal": {"fills_the_heights_below_A": 4.28, "vectors_A": [[-2.9027, 0.0, 0.0], [0.0, -4.105, 0.0], [1.4514, 2.0525, 1.4514]], "atoms_A": [["Ag", 2.177, 7.184, 6.457]]}, "atoms_between_A": [["Ag", 0.726, 5.133, 5.0], ["Ag", 0.726, 1.019, 5.002], ["Ag", 0.726, 9.238, 5.005], ["Ag", 2.177, 7.2, 6.462], ["Ag", 2.177, 3.063, 6.453], ["Ag", 2.177, 11.281, 6.462], ["Ag", 0.726, 5.13, 7.88], ["Ag", 0.726, 0.984, 7.91], ["Ag", 0.726, 9.267, 7.929], ["Ag", 2.177, 3.006, 9.318], ["Ag", 2.177, 7.233, 9.343], ["Ag", 2.177, 11.294, 9.41], ["Ag", 0.726, 5.093, 10.698], ["Ag", 0.726, 9.341, 10.882], ["Ag", 0.726, 0.922, 10.896], ["Ag", 2.177, 2.999, 12.144], ["Ag", 2.177, 7.123, 12.158], ["Ag", 2.177, 11.468, 12.669], ["Ag", 0.726, 4.953, 13.534], ["Ag", 0.726, 9.104, 13.664], ["Ag", 0.726, 1.629, 14.149], ["Ag", 2.177, 6.871, 14.986], ["Ag", 0.726, 11.381, 15.272], ["Ag", 2.177, 3.815, 15.703], ["Ag", 0.726, 8.777, 16.456], ["Ag", 2.177, 1.151, 16.674], ["Ag", 0.726, 5.897, 17.248], ["Ag", 2.177, 10.812, 17.77], ["Ag", 0.726, 3.194, 18.17], ["Ag", 2.177, 7.967, 18.765], ["Ag", 0.726, 0.516, 19.175], ["Ag", 2.177, 5.237, 19.671], ["Ag", 0.726, 10.054, 20.16], ["Ag", 2.177, 2.533, 20.634], ["Ag", 0.726, 7.295, 21.15], ["Ag", 2.177, 12.107, 21.594], ["Ag", 0.726, 4.567, 22.096], ["Ag", 2.177, 9.359, 22.576], ["Ag", 0.726, 1.831, 23.062], ["Ag", 2.177, 6.617, 23.557], ["Ag", 0.726, 11.409, 24.019]], "upper_crystal": {"fills_the_heights_above_A": 24.275, "vectors_A": [[2.9027, 0.0, 0.0], [0.0, 12.3151, 0.0], [-1.4514, 4.7892, 0.4838]], "atoms_A": [["Ag", 0.726, 7.305, 21.13]]}}, "run_times": ["r²SCAN relaxation between two leads, in our DFT code (70 atoms): 120 s on 32 vCPUs (AMD EPYC 9755).", "r²SCAN transmission in our DFT code (102 atoms): 122 s on one H100.", "PBEsol transmission in our DFT code (102 atoms): 138 s on one H100.", "LAK transmission in our DFT code (102 atoms): 138 s on one H100."]}